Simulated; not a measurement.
{"formula": "Sr6ScCr(BO3)6", "space_group": "R-3", "property": "infrared spectrum", "method": {"name": "r²SCAN+U (U = 1 eV on Cr), from the harmonic vibrations at Γ and the Born charges, with those charges from Berry phases, and with the electronic permittivity in HSE06", "program": "dft", "known_error": "In our tests of r²SCAN on 200 measured infrared and Raman lines of 41 crystals, half of the frequencies were within 1.6% and nine in ten within 7%, soft ones worst, but no intensity was compared with a measurement; none of those tests was on a magnet."}, "notes": ["In our tests HSE06's electronic permittivity was 5% below the measured one in MnO, and 7 to 25% below PBEsol+U's in four oxides.", "By symmetry, the optical modes are 15Ag + 15Eg, seen in Raman spectra alone; and 16Au + 16Eu, seen in infrared spectra alone.", "The lines are at their harmonic, transverse frequencies. Stability away from Γ wasn't calculated. Intensities are areas, averaged over directions and for a mole of the formula as it's written. A relative one has the largest as 100, and is null where symmetry forbids the line. Brackets give the direction of the field that is absorbed. Only the main shares of the kinetic energy are given. A line with no motion named may still stretch bonds.", "The remaining notes are on the crystal's structure and ground state.", "In our tests on oxides, the gap in r²SCAN with a U missed measured ones by 0.5 eV on average, and was about as often too wide as too narrow.", "r²SCAN+U can choose the wrong magnetic order, or give one to a crystal that really has none."], "caution": "The crystal's structure or ground state is in some doubt; see the notes after the results.", "values": {"infrared_active_lines": 32, "strongest_line_cm-1": 1196, "its_intensity_km_per_mol": 7902, "total_intensity_km_per_mol": 25502, "highest_polar_longitudinal_frequency_cm-1": 1349, "lines": [{"frequency_cm-1": 103, "symmetry": "Ag", "relative_intensity": null, "raman_active": true, "kinetic_energy": "Sr 95%"}, {"frequency_cm-1": 109, "symmetry": "Au (∥ c)", "relative_intensity": 0, "raman_active": false, "kinetic_energy": "Sr 90%"}, {"frequency_cm-1": 109, "symmetry": "Eg", "relative_intensity": null, "raman_active": true, "kinetic_energy": "Sr 96%"}, {"frequency_cm-1": 113, "symmetry": "Eu (⊥ c)", "relative_intensity": 2, "raman_active": false, "kinetic_energy": "Sr 92%"}, {"frequency_cm-1": 122, "symmetry": "Ag", "relative_intensity": null, "raman_active": true, "kinetic_energy": "Sr 86%"}, {"frequency_cm-1": 133, "symmetry": "Eu (⊥ c)", "relative_intensity": 2, "raman_active": false, "kinetic_energy": "Sr 77%"}, {"frequency_cm-1": 137, "symmetry": "Eg", "relative_intensity": null, "raman_active": true, "kinetic_energy": "Sr 92%"}, {"frequency_cm-1": 141, "symmetry": "Au (∥ c)", "relative_intensity": 4, "raman_active": false, "kinetic_energy": "Sr 47%, O 36%"}, {"frequency_cm-1": 155, "symmetry": "Ag", "relative_intensity": null, "raman_active": true, "kinetic_energy": "Sr 87%"}, {"frequency_cm-1": 159, "symmetry": "Ag", "relative_intensity": null, "raman_active": true, "kinetic_energy": "O 79%"}, {"frequency_cm-1": 168, "symmetry": "Au (∥ c)", "relative_intensity": 1, "raman_active": false, "kinetic_energy": "Sr 72%"}, {"frequency_cm-1": 172, "symmetry": "Eg", "relative_intensity": null, "raman_active": true, "kinetic_energy": "Sr 90%"}, {"frequency_cm-1": 173, "symmetry": "Eu (⊥ c)", "relative_intensity": 2, "raman_active": false, "kinetic_energy": "O 60%, Cr 18%"}, {"frequency_cm-1": 187, "symmetry": "Au (∥ c)", "relative_intensity": 0, "raman_active": false, "kinetic_energy": "O 68%"}, {"frequency_cm-1": 199, "symmetry": "Eu (⊥ c)", "relative_intensity": 21, "raman_active": false, "kinetic_energy": "Sr 48%, O 40%"}, {"frequency_cm-1": 207, "symmetry": "Eg", "relative_intensity": null, "raman_active": true, "kinetic_energy": "O 85%"}, {"frequency_cm-1": 212, "symmetry": "Ag", "relative_intensity": null, "raman_active": true, "kinetic_energy": "O 85%"}, {"frequency_cm-1": 222, "symmetry": "Eg", "relative_intensity": null, "raman_active": true, "kinetic_energy": "O 85%", "motion": "shifts BO₃ groups"}, {"frequency_cm-1": 225, "symmetry": "Eu (⊥ c)", "relative_intensity": 7, "raman_active": false, "kinetic_energy": "O 66%"}, {"frequency_cm-1": 239, "symmetry": "Eu (⊥ c)", "relative_intensity": 2, "raman_active": false, "kinetic_energy": "O 73%, Sc 15%"}, {"frequency_cm-1": 242, "symmetry": "Au (∥ c)", "relative_intensity": 2, "raman_active": false, "kinetic_energy": "O 69%"}, {"frequency_cm-1": 248, "symmetry": "Au (∥ c)", "relative_intensity": 0, "raman_active": false, "kinetic_energy": "O 71%", "motion": "shifts BO₃ groups"}, {"frequency_cm-1": 249, "symmetry": "Eg", "relative_intensity": null, "raman_active": true, "kinetic_energy": "O 88%", "motion": "turns BO₃ groups"}, {"frequency_cm-1": 250, "symmetry": "Ag", "relative_intensity": null, "raman_active": true, "kinetic_energy": "O 85%"}, {"frequency_cm-1": 260, "symmetry": "Eu (⊥ c)", "relative_intensity": 3, "raman_active": false, "kinetic_energy": "O 82%", "motion": "turns BO₃ groups"}, {"frequency_cm-1": 287, "symmetry": "Eg", "relative_intensity": null, "raman_active": true, "kinetic_energy": "O 87%", "motion": "shifts BO₃ groups"}, {"frequency_cm-1": 288, "symmetry": "Ag", "relative_intensity": null, "raman_active": true, "kinetic_energy": "O 83%", "motion": "shifts BO₃ groups"}, {"frequency_cm-1": 303, "symmetry": "Eu (⊥ c)", "relative_intensity": 1, "raman_active": false, "kinetic_energy": "O 76%", "motion": "shifts BO₃ groups"}, {"frequency_cm-1": 305, "symmetry": "Au (∥ c)", "relative_intensity": 1, "raman_active": false, "kinetic_energy": "O 79%", "motion": "turns BO₃ groups"}, {"frequency_cm-1": 313, "symmetry": "Eg", "relative_intensity": null, "raman_active": true, "kinetic_energy": "O 85%", "motion": "shifts BO₃ groups"}, {"frequency_cm-1": 324, "symmetry": "Au (∥ c)", "relative_intensity": 16, "raman_active": false, "kinetic_energy": "O 52%, Sc 33%"}, {"frequency_cm-1": 336, "symmetry": "Eg", "relative_intensity": null, "raman_active": true, "kinetic_energy": "O 96%", "motion": "turns BO₃ groups"}, {"frequency_cm-1": 349, "symmetry": "Ag", "relative_intensity": null, "raman_active": true, "kinetic_energy": "O 88%"}, {"frequency_cm-1": 350, "symmetry": "Eu (⊥ c)", "relative_intensity": 8, "raman_active": false, "kinetic_energy": "O 65%, Sc 29%"}, {"frequency_cm-1": 354, "symmetry": "Au (∥ c)", "relative_intensity": 12, "raman_active": false, "kinetic_energy": "O 51%, Cr 44%", "motion": "stretches Cr–O"}, {"frequency_cm-1": 383, "symmetry": "Au (∥ c)", "relative_intensity": 2, "raman_active": false, "kinetic_energy": "O 76%", "motion": "turns BO₃ groups"}, {"frequency_cm-1": 412, "symmetry": "Eu (⊥ c)", "relative_intensity": 11, "raman_active": false, "kinetic_energy": "Cr 53%, O 39%", "motion": "stretches Cr–O"}, {"frequency_cm-1": 445, "symmetry": "Ag", "relative_intensity": null, "raman_active": true, "kinetic_energy": "O 89%", "motion": "turns BO₃ groups"}, {"frequency_cm-1": 578, "symmetry": "Eg", "relative_intensity": null, "raman_active": true, "kinetic_energy": "O 91%", "motion": "bends BO₃ groups"}, {"frequency_cm-1": 582, "symmetry": "Eu (⊥ c)", "relative_intensity": 2, "raman_active": false, "kinetic_energy": "O 90%", "motion": "bends BO₃ groups"}, {"frequency_cm-1": 587, "symmetry": "Au (∥ c)", "relative_intensity": 0, "raman_active": false, "kinetic_energy": "O 90%", "motion": "bends BO₃ groups"}, {"frequency_cm-1": 591, "symmetry": "Ag", "relative_intensity": null, "raman_active": true, "kinetic_energy": "O 91%", "motion": "bends BO₃ groups"}, {"frequency_cm-1": 611, "symmetry": "Au (∥ c)", "relative_intensity": 0, "raman_active": false, "kinetic_energy": "O 87%", "motion": "bends BO₃ groups"}, {"frequency_cm-1": 616, "symmetry": "Ag", "relative_intensity": null, "raman_active": true, "kinetic_energy": "O 87%", "motion": "bends BO₃ groups"}, {"frequency_cm-1": 616, "symmetry": "Eg", "relative_intensity": null, "raman_active": true, "kinetic_energy": "O 89%", "motion": "bends BO₃ groups"}, {"frequency_cm-1": 629, "symmetry": "Eu (⊥ c)", "relative_intensity": 2, "raman_active": false, "kinetic_energy": "O 87%", "motion": "bends BO₃ groups"}, {"frequency_cm-1": 743, "symmetry": "Eu (⊥ c)", "relative_intensity": 19, "raman_active": false, "kinetic_energy": "B 78%, O 22%", "motion": "bends BO₃ groups"}, {"frequency_cm-1": 748, "symmetry": "Au (∥ c)", "relative_intensity": 2, "raman_active": false, "kinetic_energy": "B 77%, O 23%", "motion": "bends BO₃ groups"}, {"frequency_cm-1": 758, "symmetry": "Eg", "relative_intensity": null, "raman_active": true, "kinetic_energy": "B 76%, O 23%", "motion": "bends BO₃ groups"}, {"frequency_cm-1": 763, "symmetry": "Ag", "relative_intensity": null, "raman_active": true, "kinetic_energy": "B 74%, O 26%", "motion": "bends BO₃ groups"}, {"frequency_cm-1": 931, "symmetry": "Au (∥ c)", "relative_intensity": 0, "raman_active": false, "kinetic_energy": "O 98%", "motion": "stretches B–O symmetrically"}, {"frequency_cm-1": 936, "symmetry": "Eg", "relative_intensity": null, "raman_active": true, "kinetic_energy": "O 99%", "motion": "stretches B–O symmetrically"}, {"frequency_cm-1": 936, "symmetry": "Eu (⊥ c)", "relative_intensity": 1, "raman_active": false, "kinetic_energy": "O 99%", "motion": "stretches B–O symmetrically"}, {"frequency_cm-1": 944, "symmetry": "Ag", "relative_intensity": null, "raman_active": true, "kinetic_energy": "O 99%", "motion": "stretches B–O symmetrically"}, {"frequency_cm-1": 1196, "symmetry": "Au (∥ c)", "relative_intensity": 100, "raman_active": false, "kinetic_energy": "B 77%, O 23%", "motion": "stretches B–O antisymmetrically"}, {"frequency_cm-1": 1206, "symmetry": "Eg", "relative_intensity": null, "raman_active": true, "kinetic_energy": "B 74%, O 26%", "motion": "stretches B–O antisymmetrically"}, {"frequency_cm-1": 1222, "symmetry": "Eu (⊥ c)", "relative_intensity": 20, "raman_active": false, "kinetic_energy": "B 74%, O 25%", "motion": "stretches B–O antisymmetrically"}, {"frequency_cm-1": 1285, "symmetry": "Eu (⊥ c)", "relative_intensity": 77, "raman_active": false, "kinetic_energy": "B 73%, O 27%", "motion": "stretches B–O antisymmetrically"}, {"frequency_cm-1": 1286, "symmetry": "Eg", "relative_intensity": null, "raman_active": true, "kinetic_energy": "B 73%, O 27%", "motion": "stretches B–O antisymmetrically"}, {"frequency_cm-1": 1298, "symmetry": "Ag", "relative_intensity": null, "raman_active": true, "kinetic_energy": "B 73%, O 27%", "motion": "stretches B–O antisymmetrically"}, {"frequency_cm-1": 1303, "symmetry": "Au (∥ c)", "relative_intensity": 3, "raman_active": false, "kinetic_energy": "B 73%, O 27%", "motion": "stretches B–O antisymmetrically"}, {"frequency_cm-1": 1316, "symmetry": "Ag", "relative_intensity": null, "raman_active": true, "kinetic_energy": "B 69%, O 30%", "motion": "stretches B–O antisymmetrically"}]}, "structure": {"cell": {"a": 12.069, "c": 9.062}, "sites": [["Sr", "18f", 0.0409, 0.4722, 0.3053], ["Sc", "3a", 0, 0, 0], ["Cr", "3b", 0, 0, 0.5], ["B", "18f", 0.0559, 0.1887, 0.2361], ["O", "18f", 0.0093, 0.2644, 0.1874], ["O", "18f", 0.0294, 0.8767, 0.1425], ["O", "18f", 0.0463, 0.1575, 0.3846]], "relaxed_in": "r²SCAN+U (U = 1 eV on Cr)", "starting_structure": "a calculated one from the Materials Cloud three-dimensional crystals database, as copied in the data set Massive Atomic Diversity"}, "ground_state": {"method": "r²SCAN+U", "program": "dft", "energy_above_hull_meV_per_atom": 0, "magnetic_order": "ferromagnetic", "kind_of_order_is_decided_in_this_method": false}, "notes_on_the_results": {"notes": ["The Born charges, as means over directions and each element's atoms, are 2.53 for Sr, 3.71 for Sc, 3.12 for Cr, 2.14 for B and −1.94 for O.", "The remaining notes are on the crystal's structure and ground state.", "The magnetic order is undecided, since the lowest states are too close to rank with confidence. The spins lie 7.6 Å or more apart and hardly couple, so they would be paramagnetic at all but the lowest temperatures."]}, "run_times": {"this_property": ["r²SCAN+U finite-difference Γ-point phonons with their ground state (32 atoms, 3×3×3 k-mesh, spin-polarised): 13 min on 16 vCPUs (AMD EPYC).", "r²SCAN+U single point with Berry-phase polarisation (32 atoms, 3×3×3 k-mesh, spin-polarised): 89 s on 4 vCPUs (AMD EPYC).", "r²SCAN+U single point with Berry-phase polarisation, 32 runs (32 atoms, 3×3×3 k-mesh, spin-polarised): 76 s to 1.8 min each on 16 vCPUs (AMD EPYC), summing to 49 min.", "HSE06 single point (32 atoms, 2×2×2 k-mesh, spin-polarised): 26 s on 16 vCPUs (AMD EPYC).", "HSE06 DFPT permittivity and Born charges with their ground state (32 atoms, 2×2×2 k-mesh, spin-polarised): 6.4 min on 32 vCPUs (AMD EPYC).", "Together these used 20 vCPU-hours."]}}